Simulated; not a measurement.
{"formula": "Sc6PtAs2Se3", "space_group": "C2/m", "property": "optical response and colour of a metal", "method": {"name": "r²SCAN", "program": "dft", "known_error": "In our tests on 21 metals, its reflectance near 633 nm missed the measured one by 4 percentage points in the median, but by 19 to 28 in copper, TiN and AuAl₂, and in an earlier test by 38 in VN."}, "notes": ["The spectrum is that of independent particles, without local fields or spin–orbit coupling. The free electrons' damping isn't calculated, but taken as 0.1 eV. The transitions between bands are smeared by 0.1 eV, and their lifetimes, which would smooth peaks and dips, are left out.", "A reflectance is a flat surface's at normal incidence, and the colour is that of its mirror reflection in daylight. They and ε are means over polarisations. The film is free-standing and has that mean ε, and the sunlight is AM1.5G. The sphere is far smaller than the wavelength, and a value for a range is a mean over photon energy. The dip is the lowest clear local minimum from 390 to 750 nm, and its place is only rough.", "The lowest plasmon is taken as the first energy at which ε₁ rises through zero with an ε₂ under 2, or under 5 if that zero is sharp. The strongest peak of energy loss can lie far higher. Over 8 eV ε₁ often grazes zero, so the plasmon can be many eV wide, and another zero could have counted. Its energy hasn't been tested against measurement."], "structure": {"cell": {"a": 16.989, "b": 3.838, "c": 7.791, "beta": 103.81}, "sites": [["Sc", "4i", 0.1635, 0, 0.0885], ["Sc", "4i", 0.1702, 0, 0.5755], ["Sc", "4i", 0.4984, 0, 0.7623], ["Pt", "2a", 0, 0, 0], ["As", "4i", 0.3335, 0, 0.6663], ["Se", "2c", 0, 0, 0.5], ["Se", "4i", 0.3308, 0, 0.1682]], "relaxed_in": "r²SCAN", "starting_structure": "a calculated one from the Alexandria database"}, "values": {"unscreened_plasma_energy_of_free_electrons_eV": 2.58, "least_unscreened_plasma_energy_over_polarisations_eV": 1.9, "polarisation_of_plasmon_and_onset": "in the direction in which the crystal conducts best", "lowest_plasmon_eV": 17.25, "interband_onset_eV": null, "reflectance_percent": {"450 nm": 35, "550 nm": 29, "633 nm": 29, "650 nm": 29}, "permittivity_at_633_nm": {"ε1": 4.4, "ε2": 6.6}, "dip_in_reflectance": {"wavelength_nm": 600, "reflectance_percent": 28}, "interband_ε2": {"0.5 eV": 57, "0.75 eV": 23, "1 eV": 15, "1.25 eV": 11, "1.5 eV": 7.3, "2 eV": 6.4, "3 eV": 8.0, "5 eV": 10}, "colour_CIELAB": {"L*": 62, "a*": -1, "b*": -6, "C*": 6}, "sunlight_absorbed_by_an_opaque_piece_percent": 58, "daylight_through_a_10_nm_film_percent": 50, "width_of_hyperbolic_range_eV": 0.0, "absorption_of_a_small_sphere_in_water_um2_per_um3": {"400 to 700 nm": 14, "700 to 1350 nm": 12}, "mean_interband_ε2_from_800_to_2500_nm": 19}, "ground_state": {"method": "r²SCAN", "program": "dft", "energy_above_hull_meV_per_atom": 52, "magnetic_order": "none"}, "notes_on_the_results": {"notes": ["The free electrons' plasma energy is 2.58 eV (2.9 at 5° from c, 2.9 along b and 1.9 nearly perpendicular to the bc plane). The plasmon is given for light polarised in the direction in which the crystal conducts best. That polarisation's ε₁ first rises through zero at 1.41 eV, but with an ε₂ of 7.5 that is too damped to count as a plasmon. The lowest zero that is sharp, or has little loss, is the plasmon at 17.25 eV.", "Up to 8 eV, the mean ε₂ of the transitions between bands has a local peak of 10 at 4.9 eV. For light polarised in the direction in which the crystal conducts best, the ε₂ of the transitions between bands is already over 1 at 0.3 eV, the lowest energy that is looked at, so no onset is given. A clear window, in which it stays under 1 just above the plasmon, is looked for only where the plasmon lies under 5 eV.", "At 633 nm, depending on the polarisation, the reflectance runs from 27 to 30%, a contrast of 3 points.", "Between 0.5 and 5 eV, a small sphere of it in water absorbs with its most prominent peak at 1.48 eV, where its cross-section for each volume is 17 μm² per μm³ and ε is 0.62 + 6.4i for the polarisation that absorbs most. By 5 eV that cross-section has risen further, to 44. The sphere's plasmon needs ε₁ near −3.5 and a small ε₂.", "From 5.18 eV to 5.82 eV, ε₁ is negative for one polarisation and positive for another, and that is the widest of several such stretches. But to count as hyperbolic it has to be larger in size than ε₂ in both, and no such range is 0.05 eV wide. Within that stretch it comes nearest at 5.56 eV, where ε is −0.98 + 8.3i along b and 1.1 + 8.4i at 38° from c."]}, "run_times": {"this_property": ["r²SCAN single point with independent-particle optics (12 atoms, 288 k-points, 144-point k-mesh for the optics, 188 bands, k·p interpolation between the k-points): 67 s on 16 vCPUs (AMD EPYC)."]}}